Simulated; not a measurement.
{"formula": "ZrRhAs", "space_group": "Pnma", "property": "electric field gradients and quadrupole couplings", "method": {"name": "r²SCAN", "program": "dft", "known_error": "In our tests on 74 crystals, 83 quadrupole couplings of various elements lay typically 10% from the measured ones, and within 25% four times in five, though small ones can be far off."}, "notes": ["The gradients are for atoms at rest. Vzz is the tensor's principal value of largest size. A coupling is the size of eQVzz/h, for the isotope's tabulated quadrupole moment Q (Stone, IAEA, INDC(NDS)-0833, 2021)."], "caution": "Some of these results are doubtful; see the notes after them.", "structure": {"cell": {"a": 6.652, "b": 3.927, "c": 7.583}, "sites": [["Zr", "4c", 0.0278, 0.25, 0.185], ["Rh", "4c", 0.1413, 0.25, 0.5635], ["As", "4c", 0.2561, 0.25, 0.8793]], "relaxed_in": "r²SCAN", "starting_structure": "a calculated one from the Open Quantum Materials Database"}, "values": {"sites": {"Zr": {"Vzz_1e21_V_per_m2": -4.11, "asymmetry": 0.01, "isotope": "91Zr", "quadrupole_coupling_size_MHz": 17.5, "highest_NQR_line_MHz": 5.25}, "Rh": {"Vzz_1e21_V_per_m2": 1.12, "asymmetry": 0.4}, "As": {"Vzz_1e21_V_per_m2": 5.8, "asymmetry": 0.02, "Vzz_axis": "at 52° to its shortest bond (to Rh)", "isotope": "75As", "quadrupole_coupling_size_MHz": 43.7, "highest_NQR_line_MHz": 21.8}}}, "ground_state": {"method": "r²SCAN", "program": "dft", "energy_above_hull_meV_per_atom": 0, "magnetic_order": "none"}, "notes_on_the_results": {"notes": ["Among the atoms of As, Vzz lies along 2 different directions.", "By Löwdin's projections, As's p orbital along the axis of Vzz holds 1.21 electrons, and the two across it 1.27 each on average. These counts move charge from anions to cations, so they compare only between sites with like neighbours, and to about 0.03 electron. In our tests an imbalance of under 0.2 electron followed the gradient poorly.", "At Zr and Rh, a coarser mesh of k-points may change the gradient by up to a quarter, or by 0.04 × 10²¹ V/m² where it is small.", "The remaining notes are on the crystal's structure and ground state.", "The ground state's bands, in r²SCAN, touch or overlap only slightly, and that functional can close a real gap."]}, "run_times": {"this_property": ["r²SCAN single point with electric field gradients (12 atoms, 924 k-points): 16 s on 16 vCPUs (AMD EPYC).", "r²SCAN single point with electric field gradients (12 atoms, 450 k-points): 33 s on 4 vCPUs (AMD EPYC).", "r²SCAN single point (12 atoms, 450 k-points): 48 s on 4 vCPUs (AMD EPYC).", "Together these used 9.7 vCPU-minutes."]}}